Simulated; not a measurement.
{"formula": "Cs2AgInCl6", "space_group": "Fm-3m", "property": "electronic permittivity and Born charges", "method": {"name": "HSE06 perturbation theory, with the ions held, on the structure from r²SCAN+rVV10", "program": "dft", "known_error": "In our tests of HSE06 on 19 crystals without moments, the electronic permittivity was typically 2% from the measured one, and at worst 35% too low."}, "notes": ["The indices and the reflectance, at normal incidence, hold well below the gap and above the vibrations, and the polarisability is by Clausius and Mossotti's relation.", "Tensors have x along a and y in the plane of a and b, and a Born tensor is that of the atom at its site's listed position, with a row for each direction of the field.", "The structure's stability wasn't tested in HSE06.", "The remaining notes are on the crystal's structure and ground state.", "r²SCAN+rVV10 puts Cu's and Ag's filled d levels too high, so such a compound's gap is typically 1 to 2 eV too narrow, and can close."], "structure": {"cell": {"a": 10.423}, "sites": [["Cs", "8c", 0.25, 0.25, 0.25], ["Ag", "4a", 0, 0, 0], ["In", "4b", 0.5, 0.5, 0.5], ["Cl", "24e", 0.2576, 0, 0]], "relaxed_in": "r²SCAN+rVV10", "starting_structure": "a measured one from the Crystallography Open Database"}, "values": {"electronic_permittivity": 3.28, "refractive_index": 1.81, "principal_refractive_indices": [1.811, 1.811, 1.811], "birefringence": 0.0, "reflectance_below_the_gap": 0.083, "electronic_polarisability_Å3_per_formula_unit": 29.2, "electronic_permittivity_tensor": [[3.28, 0, 0], [0, 3.28, 0], [0, 0, 3.28]], "born_charges_e": [{"site": "Cs", "mean": 1.34}, {"site": "Ag", "mean": 1.43}, {"site": "In", "mean": 3.59}, {"site": "Cl", "mean": -1.28, "tensor": [[-2.02, 0, 0], [0, -0.92, 0], [0, 0, -0.92]]}]}, "ground_state": {"method": "r²SCAN+rVV10", "program": "dft", "energy_above_hull_meV_per_atom": 0, "magnetic_order": "none"}, "run_times": {"this_property": ["HSE06 single point (10 atoms, 16 k-points): 9 s on 16 vCPUs (AMD EPYC).", "HSE06 DFPT permittivity and Born charges with their ground state (10 atoms, 16 k-points, 32-point k-mesh for the field's response in a reduced basis, 256-point k-mesh for the sum of the electric susceptibility, 2×2×2 k-mesh for the exact exchange in that response): 12 min on 16 vCPUs (AMD EPYC).", "Together these used 3.1 vCPU-hours."]}}